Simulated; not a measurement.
{"series": "Atoms on a site of Se, in monolayer MoSSe", "what_changes": "what is put in", "about": "These values are gathered from the members' own records, and the series may have further members that aren't given here. A pair of members is compared in the methods that have both. The methods disagree on it if two put it in opposite orders, each by more than any stated margin, and it's otherwise too close to tell if one is within that margin. Signs are counted likewise. A percentage is null where the mean size is within the margin. Agreement between methods doesn't show that they're right.", "quantities": [{"quantity": "the neutral defect's formation energy, with every element from its own phase, in eV", "methods_and_checks": ["Plane-wave DFT, of single defects or pairs in free-standing monolayers, in cells of 72 to 252 sites at Γ, with no spin–orbit coupling. Each charge's lowest shape and spin was searched for, and charged cells are corrected to a lone defect. HSE06, r²SCAN+rVV10 and rev-vdW-DF2 are relaxed on their own lattices. The screened hybrid, whose exact exchange follows the sheet's screening, is a single point on HSE06's structure. X_Y is X on a site of Y, v a vacancy, ad an adatom and i an interstitial. The levels missed their lab check, by about 15% of the gap against 12 that were measured on substrates, and ordered those no better than chance. HSE06's type of doping was right in 24 of 26 cases. No formation energy was checked against a measurement."], "members": [{"member": "v_Se", "HSE06": 2.55, "r²SCAN+rVV10": 2.56, "rev-vdW-DF2": 2.37}, {"member": "H_Se", "HSE06": 2.16, "r²SCAN+rVV10": 2.19, "rev-vdW-DF2": 2.15}, {"member": "B_Se", "HSE06": 3.45, "r²SCAN+rVV10": 3.4, "rev-vdW-DF2": 3.29}, {"member": "C_Se", "HSE06": 3.37, "r²SCAN+rVV10": 3.23, "rev-vdW-DF2": 3.04}, {"member": "N_Se", "HSE06": 1.75, "r²SCAN+rVV10": 1.31, "rev-vdW-DF2": 1.2}, {"member": "O_Se", "HSE06": -1.42, "r²SCAN+rVV10": -1.81, "rev-vdW-DF2": -1.88}, {"member": "F_Se", "HSE06": -0.71, "r²SCAN+rVV10": -1.07, "rev-vdW-DF2": -0.88}, {"member": "Si_Se", "HSE06": 3.06, "r²SCAN+rVV10": 3.09, "rev-vdW-DF2": 2.88}, {"member": "P_Se", "HSE06": 1.61, "r²SCAN+rVV10": 1.54, "rev-vdW-DF2": 1.44}, {"member": "S_Se", "HSE06": -0.37, "r²SCAN+rVV10": -0.42, "rev-vdW-DF2": -0.47}, {"member": "Cl_Se", "HSE06": 1.03, "r²SCAN+rVV10": 0.66, "rev-vdW-DF2": 0.74}, {"member": "Ge_Se", "HSE06": 3.0, "r²SCAN+rVV10": 3.03, "rev-vdW-DF2": 2.72}, {"member": "As_Se", "HSE06": 1.81, "r²SCAN+rVV10": 1.75, "rev-vdW-DF2": 1.63}, {"member": "Br_Se", "HSE06": 1.52, "r²SCAN+rVV10": 1.44, "rev-vdW-DF2": 1.48}, {"member": "Mo_Se", "HSE06": 4.68, "r²SCAN+rVV10": 4.87, "rev-vdW-DF2": 4.89}, {"member": "Sb_Se", "HSE06": 2.2, "r²SCAN+rVV10": 2.18, "rev-vdW-DF2": 2.03}, {"member": "Te_Se", "HSE06": 0.82, "r²SCAN+rVV10": 0.85, "rev-vdW-DF2": 0.8}, {"member": "I_Se", "HSE06": 2.19, "r²SCAN+rVV10": 2.15, "rev-vdW-DF2": 2.11}, {"member": "Au_Se", "HSE06": 3.07, "r²SCAN+rVV10": 3.2, "rev-vdW-DF2": 2.93}], "agreement": {"margin": 0.1, "all methods": {"on_each_member's_sign": {"agree": 19, "disagree": 0}, "on_each_pair's_order": {"agree": 158, "disagree": 3, "too_close_to_tell": 10}}, "r²SCAN+rVV10 against HSE06": {"on_each_member's_sign": {"agree": 19, "disagree": 0}, "on_each_pair's_order": {"agree": 158, "disagree": 3, "too_close_to_tell": 10}, "mean_difference": -0.0853, "mean_absolute_difference_as_percent_of_the_mean_size": 6.2, "mean_absolute_difference_in_changes_between_members_as_percent_of_their_mean_size": 11.2}, "rev-vdW-DF2 against HSE06": {"on_each_member's_sign": {"agree": 19, "disagree": 0}, "on_each_pair's_order": {"agree": 159, "disagree": 2, "too_close_to_tell": 10}, "mean_difference": -0.174, "mean_absolute_difference_as_percent_of_the_mean_size": 9.1, "mean_absolute_difference_in_changes_between_members_as_percent_of_their_mean_size": 10.5}}}, {"quantity": "the (+1/0) level, in eV above the middle of each method's own gap", "methods_and_checks": ["Plane-wave DFT, of single defects or pairs in free-standing monolayers, in cells of 72 to 252 sites at Γ, with no spin–orbit coupling. Each charge's lowest shape and spin was searched for, and charged cells are corrected to a lone defect. HSE06, r²SCAN+rVV10 and rev-vdW-DF2 are relaxed on their own lattices. The screened hybrid, whose exact exchange follows the sheet's screening, is a single point on HSE06's structure. X_Y is X on a site of Y, v a vacancy, ad an adatom and i an interstitial. The levels missed their lab check, by about 15% of the gap against 12 that were measured on substrates, and ordered those no better than chance. HSE06's type of doping was right in 24 of 26 cases. No formation energy was checked against a measurement."], "members": [{"member": "v_Se", "note": "HSE06's gap is 2.10 eV. At the charge +1 the carrier is lower when spread over the cell in r²SCAN+rVV10, where a higher state that holds it is counted.", "HSE06": -1.33, "screened hybrid": -1.31, "r²SCAN+rVV10": -1.25}, {"member": "H_Se", "note": "HSE06's gap is 2.10 eV.", "HSE06": -0.52, "screened hybrid": -0.48, "r²SCAN+rVV10": -0.49, "rev-vdW-DF2": -0.44}, {"member": "B_Se", "note": "HSE06's gap is 2.10 eV.", "HSE06": -1.17, "screened hybrid": -1.12, "r²SCAN+rVV10": -1.07, "rev-vdW-DF2": -1.01}, {"member": "C_Se", "note": "HSE06's gap is 2.10 eV.", "HSE06": -1.25, "screened hybrid": -1.21}, {"member": "N_Se", "note": "HSE06's gap is 2.10 eV.", "HSE06": -1.09, "screened hybrid": -1.04, "r²SCAN+rVV10": -0.93, "rev-vdW-DF2": -0.91}, {"member": "O_Se", "note": "No such level was found in or near the gap."}, {"member": "F_Se", "note": "HSE06's gap is 2.10 eV.", "HSE06": -0.09, "screened hybrid": -0.02, "r²SCAN+rVV10": -0.03, "rev-vdW-DF2": 0.0}, {"member": "Si_Se", "note": "HSE06's gap is 2.10 eV. At the charge +1, r²SCAN+rVV10 has another shape or spin than HSE06, and rev-vdW-DF2 starts from that. At the charge +1 the carrier is lower when spread over the cell in r²SCAN+rVV10, where a higher state that holds it is counted.", "HSE06": -1.24, "screened hybrid": -1.19, "r²SCAN+rVV10": -1.33, "rev-vdW-DF2": -1.32}, {"member": "P_Se", "note": "HSE06's gap is 2.10 eV. At the charge +1 the carrier is lower when spread over the cell in HSE06, where a higher state that holds it is counted.", "HSE06": -1.42, "screened hybrid": -1.33, "r²SCAN+rVV10": -1.12, "rev-vdW-DF2": -1.12}, {"member": "S_Se", "note": "No such level was found in or near the gap."}, {"member": "Cl_Se", "note": "HSE06's gap is 2.10 eV.", "HSE06": 0.2, "screened hybrid": 0.23, "r²SCAN+rVV10": 0.21, "rev-vdW-DF2": 0.24}, {"member": "Ge_Se", "note": "HSE06's gap is 2.10 eV.", "HSE06": -0.97, "screened hybrid": -0.96, "r²SCAN+rVV10": -0.95, "rev-vdW-DF2": -0.84}, {"member": "As_Se", "note": "HSE06's gap is 2.10 eV.", "HSE06": -1.22, "screened hybrid": -1.17, "r²SCAN+rVV10": -1.09}, {"member": "Br_Se", "note": "HSE06's gap is 2.10 eV.", "HSE06": 0.17, "screened hybrid": 0.19, "r²SCAN+rVV10": 0.18, "rev-vdW-DF2": 0.2}, {"member": "Mo_Se", "note": "HSE06's gap is 2.10 eV.", "HSE06": -0.55, "screened hybrid": -0.47, "r²SCAN+rVV10": -0.46, "rev-vdW-DF2": -0.39}, {"member": "Sb_Se", "note": "HSE06's gap is 2.10 eV.", "HSE06": -1.07, "screened hybrid": -1.02, "r²SCAN+rVV10": -1.02, "rev-vdW-DF2": -1.02}, {"member": "Te_Se", "note": "No such level was found in or near the gap."}, {"member": "I_Se", "note": "HSE06's gap is 2.10 eV.", "HSE06": 0.13, "screened hybrid": 0.13, "r²SCAN+rVV10": 0.13, "rev-vdW-DF2": 0.14}, {"member": "Au_Se", "note": "HSE06's gap is 2.10 eV.", "HSE06": -0.29, "screened hybrid": -0.26, "r²SCAN+rVV10": -0.27, "rev-vdW-DF2": -0.25}], "agreement": {"margin": 0.1, "all methods": {"on_each_member's_sign": {"agree": 15, "disagree": 0, "too_close_to_tell": 1}, "on_each_pair's_order": {"agree": 97, "disagree": 1, "too_close_to_tell": 22}}, "screened hybrid against HSE06": {"on_each_member's_sign": {"agree": 15, "disagree": 0, "too_close_to_tell": 1}, "on_each_pair's_order": {"agree": 102, "disagree": 0, "too_close_to_tell": 18}, "mean_difference": 0.0425, "mean_absolute_difference_as_percent_of_the_mean_size": 5.4, "mean_absolute_difference_in_changes_between_members_as_percent_of_their_mean_size": 4.2}, "r²SCAN+rVV10 against HSE06": {"on_each_member's_sign": {"agree": 14, "disagree": 0, "too_close_to_tell": 1}, "on_each_pair's_order": {"agree": 86, "disagree": 1, "too_close_to_tell": 18}, "mean_difference": 0.0647, "mean_absolute_difference_as_percent_of_the_mean_size": 10.0, "mean_absolute_difference_in_changes_between_members_as_percent_of_their_mean_size": 13.9}, "rev-vdW-DF2 against HSE06": {"on_each_member's_sign": {"agree": 12, "disagree": 0, "too_close_to_tell": 1}, "on_each_pair's_order": {"agree": 66, "disagree": 1, "too_close_to_tell": 11}, "mean_difference": 0.0915, "mean_absolute_difference_as_percent_of_the_mean_size": 15.2, "mean_absolute_difference_in_changes_between_members_as_percent_of_their_mean_size": 15.7}}}, {"quantity": "the (0/-1) level, in eV above the middle of each method's own gap", "methods_and_checks": ["Plane-wave DFT, of single defects or pairs in free-standing monolayers, in cells of 72 to 252 sites at Γ, with no spin–orbit coupling. Each charge's lowest shape and spin was searched for, and charged cells are corrected to a lone defect. HSE06, r²SCAN+rVV10 and rev-vdW-DF2 are relaxed on their own lattices. The screened hybrid, whose exact exchange follows the sheet's screening, is a single point on HSE06's structure. X_Y is X on a site of Y, v a vacancy, ad an adatom and i an interstitial. The levels missed their lab check, by about 15% of the gap against 12 that were measured on substrates, and ordered those no better than chance. HSE06's type of doping was right in 24 of 26 cases. No formation energy was checked against a measurement."], "members": [{"member": "v_Se", "note": "HSE06's gap is 2.10 eV.", "HSE06": 0.51, "screened hybrid": 0.56, "r²SCAN+rVV10": 0.56, "rev-vdW-DF2": 0.64}, {"member": "H_Se", "note": "HSE06's gap is 2.10 eV.", "HSE06": 0.39, "screened hybrid": 0.43, "r²SCAN+rVV10": 0.44, "rev-vdW-DF2": 0.53}, {"member": "B_Se", "note": "HSE06's gap is 2.10 eV.", "HSE06": -0.27, "screened hybrid": -0.22, "r²SCAN+rVV10": -0.2, "rev-vdW-DF2": -0.22}, {"member": "C_Se", "note": "HSE06's gap is 2.10 eV.", "HSE06": 0.42, "screened hybrid": 0.35, "r²SCAN+rVV10": 0.4, "rev-vdW-DF2": 0.44}, {"member": "N_Se", "note": "HSE06's gap is 2.10 eV.", "HSE06": -0.05, "screened hybrid": -0.03, "r²SCAN+rVV10": 0.0, "rev-vdW-DF2": -0.02}, {"member": "O_Se", "note": "No such level was found in or near the gap."}, {"member": "F_Se", "note": "HSE06's gap is 2.10 eV.", "HSE06": 0.99, "screened hybrid": 1.03, "r²SCAN+rVV10": 1.01, "rev-vdW-DF2": 1.02}, {"member": "Si_Se", "note": "HSE06's gap is 2.10 eV.", "HSE06": 0.02, "screened hybrid": -0.05, "r²SCAN+rVV10": 0.01, "rev-vdW-DF2": 0.06}, {"member": "P_Se", "note": "HSE06's gap is 2.10 eV.", "HSE06": -0.41, "screened hybrid": -0.37, "r²SCAN+rVV10": -0.31, "rev-vdW-DF2": -0.34}, {"member": "S_Se", "note": "No such level was found in or near the gap."}, {"member": "Cl_Se", "note": "HSE06's gap is 2.10 eV.", "HSE06": 1.06, "screened hybrid": 1.07, "r²SCAN+rVV10": 1.05, "rev-vdW-DF2": 1.04}, {"member": "Ge_Se", "note": "HSE06's gap is 2.10 eV.", "HSE06": 0.09, "screened hybrid": 0.13, "r²SCAN+rVV10": 0.05, "rev-vdW-DF2": 0.17}, {"member": "As_Se", "note": "HSE06's gap is 2.10 eV.", "HSE06": -0.47, "screened hybrid": -0.42, "r²SCAN+rVV10": -0.38, "rev-vdW-DF2": -0.35}, {"member": "Br_Se", "note": "HSE06's gap is 2.10 eV.", "HSE06": 0.99, "screened hybrid": 1.0, "r²SCAN+rVV10": 0.99, "rev-vdW-DF2": 1.0}, {"member": "Mo_Se", "note": "HSE06's gap is 2.10 eV.", "HSE06": 0.45, "screened hybrid": 0.49, "r²SCAN+rVV10": 0.5, "rev-vdW-DF2": 0.62}, {"member": "Sb_Se", "note": "HSE06's gap is 2.10 eV.", "HSE06": -0.24, "screened hybrid": -0.18, "r²SCAN+rVV10": -0.2, "rev-vdW-DF2": -0.19}, {"member": "Te_Se", "note": "No such level was found in or near the gap."}, {"member": "I_Se", "note": "HSE06's gap is 2.10 eV.", "HSE06": 0.9, "screened hybrid": 0.89, "r²SCAN+rVV10": 0.9, "rev-vdW-DF2": 0.91}, {"member": "Au_Se", "note": "HSE06's gap is 2.10 eV.", "HSE06": 0.57, "screened hybrid": 0.63, "r²SCAN+rVV10": 0.61, "rev-vdW-DF2": 0.66}], "agreement": {"margin": 0.1, "all methods": {"on_each_member's_sign": {"agree": 13, "disagree": 0, "too_close_to_tell": 3}, "on_each_pair's_order": {"agree": 103, "disagree": 0, "too_close_to_tell": 17}}, "screened hybrid against HSE06": {"on_each_member's_sign": {"agree": 13, "disagree": 0, "too_close_to_tell": 3}, "on_each_pair's_order": {"agree": 105, "disagree": 0, "too_close_to_tell": 15}, "mean_difference": 0.0225, "mean_absolute_difference_as_percent_of_the_mean_size": 8.4, "mean_absolute_difference_in_changes_between_members_as_percent_of_their_mean_size": 6.9}, "r²SCAN+rVV10 against HSE06": {"on_each_member's_sign": {"agree": 13, "disagree": 0, "too_close_to_tell": 3}, "on_each_pair's_order": {"agree": 104, "disagree": 0, "too_close_to_tell": 16}, "mean_difference": 0.03, "mean_absolute_difference_as_percent_of_the_mean_size": 8.2, "mean_absolute_difference_in_changes_between_members_as_percent_of_their_mean_size": 7.7}, "rev-vdW-DF2 against HSE06": {"on_each_member's_sign": {"agree": 13, "disagree": 0, "too_close_to_tell": 3}, "on_each_pair's_order": {"agree": 104, "disagree": 0, "too_close_to_tell": 16}, "mean_difference": 0.0638, "mean_absolute_difference_as_percent_of_the_mean_size": 13.5, "mean_absolute_difference_in_changes_between_members_as_percent_of_their_mean_size": 10.3}}}]}